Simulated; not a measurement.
{"formula": "Ba2NiTe4O10Cl2", "space_group": "P-1", "property": "refractive index and optical absorption", "method": {"name": "r²SCAN+U by independent particles, moved to HSE06's gap, without excitons, local fields, phonons or spin–orbit coupling", "program": "dft", "known_error": "We have no test on magnets, and in our tests on 54 other crystals with direct gaps over 1.2 eV, it missed the refractive index measured below the gap by 3% on average."}, "notes": ["In a magnet one shift for all transitions is crude, and those within an ion's own shell, which colour many such crystals, are missing. If p, d or f levels of Te form a band edge, spin–orbit coupling mixes them, which can brighten a weak or forbidden transition, though not one that parity forbids, and can shrink the spread between polarisations.", "The onsets share the error of HSE06's gap. In our tests on 44 magnetic insulators of 3d metals, HSE06 missed the measured gap, mostly an edge of absorption, by 0.7 eV on average, and was usually too wide.", "The remaining notes are on the crystal's structure and ground state.", "In our tests on oxides of divalent Mn or Ni, the gap in r²SCAN with a U was mostly too narrow, by up to 1.8 eV.", "r²SCAN+U can choose the wrong magnetic order, or give one to a crystal that really has none."], "structure": {"cell": {"a": 5.531, "b": 7.846, "c": 8.992, "alpha": 92.51, "beta": 101.71, "gamma": 111.06}, "sites": [["Ba", "2i", 0.2875, 0.1661, 0.3883], ["Ni", "1a", 0, 0, 0], ["Te", "2i", 0.0478, 0.6267, 0.362], ["Te", "2i", 0.4725, 0.8129, 0.1024], ["Cl", "2i", 0.1449, 0.3323, 0.0897], ["O", "2i", 0.1352, 0.8373, 0.4951], ["O", "2i", 0.1621, 0.0725, 0.8154], ["O", "2i", 0.2363, 0.5104, 0.4963], ["O", "2i", 0.3759, 0.0221, 0.1144], ["O", "2i", 0.4032, 0.7569, 0.3037]], "relaxed_in": "r²SCAN+U (U = 2.4 eV on Ni)", "starting_structure": "a calculated one from the Open Quantum Materials Database"}, "values": {"refractive_index_at_long_wavelengths": 1.93, "electronic_permittivity": 3.73, "refractive_index_at_589_nm": 1.98, "refractive_index_at_589_nm_by_polarisation": {"at 46° from c": 1.89, "at 30° from b": 1.98, "at 45° from c": 2.06}, "birefringence_at_long_wavelengths": 0.15, "birefringence_at_589_nm": 0.167, "abbe_number": 29, "onset_of_direct_absorption_at_1_per_μm_eV": 4.59, "onset_above_band_gap_eV": 0.08, "onset_of_direct_absorption_at_10_per_μm_eV": 5.41, "direct_absorption_at_589_nm_per_μm": 0, "efficiency_of_an_ideal_solar_cell_0.5_μm_thick_by_direct_absorption_percent": 0.0}, "ground_state": {"method": "r²SCAN+U", "program": "dft", "energy_above_hull_meV_per_atom": 0, "magnetic_order": "antiferromagnetic"}, "notes_on_the_results": {"notes": ["Every transition is moved up by 0.92 eV, which makes the least direct gap 4.56 eV, as in HSE06. The band gap in HSE06 is 4.51 eV, and without phonons nothing is absorbed between the two.", "The transition across r²SCAN+U's least direct gap is forbidden or nearly so: its Kane energy 2|p|²/m is under 0.01 eV. The first transition at that point whose mean Kane energy is 1 eV or more lies 1.05 eV higher.", "Some polarisation reaches 1 per μm at 4.57 eV, and at 4.80 eV all of them do, a spread of 0.23 eV. The first polarisation lies at 43° from c and the last at 46° from c, 87° apart. In between, the strongest absorption falls back to 1.8 per μm, at 4.72 eV.", "Up to 12 eV, the mean ε₂, smoothed, has peaks of 4.9 at 7.2 eV and 3.4 at 10.0 eV."]}, "run_times": {"this_property": ["HSE06 single point with band energies (38 atoms, 12 k-points, bands at 7 k-points, spin-polarised): 1.7 min on 32 vCPUs (AMD EPYC).", "r²SCAN+U single point with independent-particle optics, 2 runs (38 atoms, 60 k-points, spin-polarised): 3.8 min (1 k-point for the optics, 104 empty bands) and 41 min (168 empty bands) on 16 vCPUs (AMD EPYC).", "Together these used 13 vCPU-hours."]}}